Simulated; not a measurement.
{"formula": "MoBr2Cl2", "space_group": "C2/m", "property": "Bader charges", "method": {"name": "r²SCAN+U+rVV10 (U = 2.7 eV on Mo), with Bader's analysis of the density", "program": "our DFT code", "known_error": "In our tests on over 100 crystals, our DFT code's and VASP's mean charges of an element differed by 0.01 e in the median, and by about 0.3 e at most, in perchlorates, where our DFT code's match a calculation with all the electrons."}, "notes": ["A Bader charge is not an oxidation state: in a salt it's usually smaller, and in an alloy it also counts how the atoms share the space.", "Our own script averages the atoms' charges, and gives any maximum of the density on a bond between two like atoms of a non-metal or metalloid to those atoms.", "The remaining notes are on the crystal's structure and ground state.", "r²SCAN+U+rVV10 can choose the wrong magnetic order, or give one to a crystal that really has none.", "With a U, an order of the d orbitals can distort a crystal far more than it really does."], "caution": "The crystal's structure or ground state is in some doubt; see the notes after the results.", "values": {"mean_charges_e": {"Mo": 1.81, "Br": -0.4, "Cl": -0.5}, "mean_basin_volumes_Å3": {"Mo": 13.3, "Br": 31.0, "Cl": 29.3}}, "structure": {"cell": {"a": 11.422, "b": 8.09, "c": 7.485, "beta": 129.23}, "sites": [["Mo", "4i", -0.0003, 0, -0.247], ["Br", "4i", 0.208, 0, 0.2043], ["Br", "4i", 0.2022, 0, 0.6988], ["Cl", "8j", -0.0001, 0.2862, 0.2466]], "relaxed_in": "r²SCAN+U+rVV10 (U = 2.7 eV on Mo)", "starting_structure": "a calculated one from the Open Quantum Materials Database"}, "ground_state": {"method": "r²SCAN+U+rVV10", "program": "our DFT code", "energy_above_hull_meV_per_atom": 116, "magnetic_order": "antiferromagnetic"}, "notes_on_the_results": {"notes": ["The remaining notes are on the crystal's structure and ground state.", "A U works against bonds between atoms of Mo or W, and favours moments in their place. In this crystal, atoms of Mo or W have moments, and their polyhedra share edges or faces. Not all such neighbours really bond. But if these do, their moments, their couplings and the gap may be false, and a form with shorter bonds may be more stable.", "The gap in r²SCAN+U+rVV10 may be too narrow, but a U on Mo or W can also open a gap in a crystal that is really a metal."]}, "run_times": {"this_property": ["Our DFT code, r²SCAN+U+rVV10 single point with Bader charges (20 atoms, 128 k-points, spin-polarised): 1.9 min on 16 vCPUs (Intel Xeon)."]}}